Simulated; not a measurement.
{"formula": "CaPd2Al2", "space_group": "I4/mmm", "property": "relaxed structure and formation energy", "method": {"name": "r²SCAN", "program": "dft", "known_error": "On alloys and other crystals with few anions or none in our tests, it missed measured formation enthalpies by 0.05 eV per atom and volumes by 1.5% on average. Its competing phases and elements may have used any of our builds. Put on one zero, their energies agreed within 0.13 meV per atom in nine of ten, but about one magnetic run in fifty ended in another state."}, "notes": ["A learned potential took the relaxation's first steps, and DFT finished it. No distortion of lower symmetry was looked for, except any that an order of spins or orbitals brings, so the crystal may be unstable against one.", "The hull is built from a list of measured and predicted phases of these elements, in the same method. Most of those were relaxed by a learned potential and then loosely by DFT, which in a few left the potential's cell as it was.", "In our tests the cohesive energies of 22 transition metals missed by 0.4 eV per atom on average, and a compound carries its elements' errors in proportion.", "The states at the Fermi level are averaged over about 0.1 eV.", "The formation energy is relative to fcc Ca, fcc Pd (ferromagnetic in r²SCAN, unlike the real metal; the moments lower that metal by about 10 meV per Pd atom) and fcc Al."], "structure": {"cell": {"a": 4.1, "c": 11.268}, "sites": [["Ca", "2a", 0, 0, 0], ["Pd", "4e", 0, 0, 0.3787], ["Al", "4d", 0, 0.5, 0.25]], "relaxed_in": "r²SCAN", "before_relaxation": {"source": "a calculated one from the Alexandria database", "space_group": "I4/mmm", "cell": {"a": 4.12, "c": 11.375}, "sites": [["Ca", "2a", 0, 0, 0], ["Pd", "4e", 0, 0, 0.379], ["Al", "4d", 0, 0.5, 0.25]]}}, "values": {"formation_energy_eV_per_atom": -0.78, "energy_above_hull_meV_per_atom": 53, "cohesive_energy_eV_per_atom": 4.27, "band_gap_eV": 0.0, "states_at_fermi_level_per_eV_per_atom": 0.42, "unenhanced_sommerfeld_coefficient_mJ_per_K2_per_mol_of_atoms": 0.98, "density_g_per_cm3": 5.38, "volume_Å3_per_atom": 18.94, "magnetic_order": "none", "dimensions_of_bonding": 3, "is_polar": false, "nearest_neighbours_Å": {"Pd–Al": 2.51, "Ca–Pd": 3.2}, "neighbours": {"Ca": "8 Pd at 3.20 Å and 8 Al at 3.48 Å", "Pd": "4 Al at 2.51 Å, 1 Pd at 2.73 Å and 4 Ca at 3.20 Å", "Al": "4 Pd at 2.51 Å, 4 Al at 2.90 Å and 4 Ca at 3.48 Å [distorted cuboctahedron]"}, "lowest_mixture_of_other_formulas": [{"formula": "CaPd2Al3", "space_group": "P6/mmm", "share_of_atoms": 0.4, "formation_energy_eV_per_atom": -0.808}, {"formula": "Ca2Pd2Al", "space_group": "C2/c", "share_of_atoms": 0.333, "formation_energy_eV_per_atom": -0.787, "structure_is_from": "the Materials Project"}, {"formula": "PdAl", "space_group": "P2_13", "share_of_atoms": 0.267, "formation_energy_eV_per_atom": -0.926, "structure_is_from": "the Materials Project"}], "energy_above_that_mixture_meV_per_atom": 53}, "notes_on_the_results": {"notes": ["Another structure of this formula, one from Alexandria in space group P4/nmm, lies 24 meV per atom below the crystal. That structure has a formation energy of −0.804 eV per atom and 18.9 Å³ per atom, and is listed with 10 atoms in its primitive cell. On its own mesh of k-points, that structure's gap is zero in r²SCAN.", "No lower state came from starting with parallel spins."]}, "run_times": {"relaxation_and_ground_state": ["The learned potential PET-MAD, first guess at the structure, which DFT may not use (5 atoms): 11 s on 4 vCPUs (AMD EPYC).", "r²SCAN single point, 5 runs (5 atoms): from 6 s (400 k-points, light settings) to 12 s (100 k-points, spin-polarised) on 4 vCPUs (Intel Xeon), summing to 46 s.", "r²SCAN relaxation, 2 runs (5 atoms, 5 steps): 11 s (400 k-points) and 19 s (864 k-points) on 4 vCPUs (Intel Xeon).", "r²SCAN single point with band energies (5 atoms, 512 k-points, bands at 187 k-points): 16 s on 4 vCPUs (Intel Xeon).", "Together these used 6.9 vCPU-minutes."]}}